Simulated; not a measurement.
{"formula": "BaCuSF", "space_group": "P4/nmm", "property": "point defect", "of": {"defect": "interstitial H"}, "method": {"name": "HSE06 supercell at one k-point, with the atoms held where r²SCAN left them after a search in PBEsol, and corrected for its size", "program": "VASP 6.6.1, with our DFT code for the band gap and the permittivities, and pydefect 0.10.1 for the correction", "known_error": "Hydrogen's levels were 0.09 eV from measured ones on average in eight semiconductors."}, "notes": ["Charges from +1 to −1 were calculated, in a supercell of 64 atoms whose images lie 11.6 Å apart. There, at one mean-value k-point, away from Γ, VASP relaxed twelve defect structures with PBEsol, and then, with r²SCAN, the best at each charge that the defect held. A relaxation stops, often at its first step in the second functional, once it is predicted to gain under 4 meV more in the first or 8 meV in the second, and that gain is counted. One that runs out of steps may have up to 50 meV left. The size correction (after Kumagai and Oba) uses a static permittivity of 12.2 to 14.0 by axis.", "Only its likeliest places were calculated, so a lower one may have been missed. Only the nearest neighbours are listed, so longer bonds may be left out.", "The remaining notes are on the crystal's structure and ground state.", "r²SCAN puts Cu's and Ag's filled d levels too high, so such a compound's gap is typically 0.6 to 1.1 eV too narrow, and can close."], "caution": "Some of these results are doubtful; see the notes after them.", "structure": {"origin_choice": 2, "cell": {"a": 4.092, "c": 9.071}, "sites": [["Ba", "2c", 0.25, 0.25, 0.3209], ["Cu", "2a", 0.75, 0.25, 0], ["S", "2c", 0.25, 0.25, 0.8568], ["F", "2b", 0.75, 0.25, 0.5]], "relaxed_in": "r²SCAN", "starting_structure": "a calculated one from the Materials Project"}, "values": {"host_band_gap_eV": 2.76, "stable_charges": [1, -1], "transition_levels": [{"charges": "+1/-1", "above_valence_band_eV": 1.45, "below_conduction_band_eV": 1.32}]}, "ground_state": {"method": "r²SCAN", "program": "our DFT code", "energy_above_hull_meV_per_atom": 0, "magnetic_order": "none"}, "notes_on_the_results": {"notes": ["VASP then ran HSE06 on four of the defect's structures and on the perfect cell, with the atoms held. Those are the states that were stable in r²SCAN or might become so, and the hybrid hasn't tested any other charge. The valence-band top is the perfect cell's highest level, moved by r²SCAN's step from its k-point to the true top, and the gap of 2.8 eV is HSE06's by our DFT code.", "As the Fermi level rises through the gap, the defect's charge goes from +1 to −1. (+1/−1) lies 1.45 eV above the valence-band top and 1.32 eV below the conduction-band bottom. It takes more than one electron at once (negative U), and there the charge 0 lies 0.21 eV higher.", "Counting from the valence-band top, the study from r²SCAN's energies, in the same gap, has (+1/−1) at 1.43 eV.", "At a charge of +1, it has 1 S at 1.38 Å. At a charge of −1, it has 1 Cu at 1.59 Å and 2 Ba at 2.41 Å.", "In r²SCAN the lowest state at a charge of −1 came from the proton's own structure, and lies 0.10 eV below the best from the other starting structures.", "HSE06 often makes so wide a gap too narrow, by a few tenths of an eV or, in the widest, by over 2 eV, so levels may lie further from one edge or both than is given, and one just inside the true gap may be missed."]}, "run_times": {"this_property": ["Our DFT code, r²SCAN single point (8 atoms, 64 k-points): 16 s on 4 vCPUs (AMD EPYC 7R43).", "Our DFT code, HSE06 single point (8 atoms, 64 k-points): 10 s on 16 vCPUs (AMD EPYC).", "Our DFT code, r²SCAN single point with band energies (8 atoms, 128 k-points, bands at 4 k-points): 4 s on 4 vCPUs (AMD EPYC 9R45).", "Our DFT code, r²SCAN DFPT Γ-point phonons, permittivity and Born charges with their ground state (8 atoms, 100 k-points, further k-points of its own for the field's response): 63 s on 4 vCPUs (Intel Xeon 6975P-C).", "pydefect, finite-size charge corrections, 16 runs: 2 to 3 s each on 4 vCPUs (AMD EPYC), summing to 36 s.", "Its runs, timed or not, include those on the perfect crystal, and the semilocal search for the defect's structures."]}}